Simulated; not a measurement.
{"formula": "Pb2Zr3S8", "space_group": "C2/m", "property": "effective masses", "method": {"name": "r²SCAN+rVV10 without spin–orbit coupling or phonons, as the bare bands' conductivity masses, averaged over each edge's carriers at 300 K", "program": "The DFT code and BoltzTraP2 26.3.1", "known_error": "In our tests against HSE06 with spin–orbit coupling, r²SCAN's mean masses were 8% off for the electrons of 12 semiconductors and 13% off for the holes of nine, which were mostly too light."}, "notes": ["A carrier's mass is the harmonic mean over directions.", "The distance to the next band is the least at one k-point, among the states within 0.1 eV of the edge.", "Spin–orbit coupling on its heavy atoms can change the masses markedly.", "Coordinates of k are in the reciprocal axes of the conventional cell."], "caution": "The crystal's structure or ground state is in some doubt; see the notes after the results.", "values": {"electron_mass_mₑ": 0.64, "electron_masses_by_direction_mₑ": {"along b": 0.44, "at 12° from a": 0.46, "at 12° from the normal to the ab plane": 4.1}, "electron_density_of_states_mass_mₑ": 0.83, "effective_density_of_conduction_states_at_300_K_per_cm3": 1.9e+19, "conduction_bottom_at": "Γ", "distance_to_the_next_conduction_band_eV": 0.37, "hole_mass_mₑ": 0.66, "hole_masses_by_direction_mₑ": {"at 9° from the normal to the ab plane": 0.5, "at 9° from a": 0.56, "along b": 1.3}, "hole_density_of_states_mass_mₑ": 1.0, "effective_density_of_valence_states_at_300_K_per_cm3": 2.7e+19, "valence_top_at": "near k = (1, 0.32, 0)", "distance_to_the_next_valence_band_eV": 0.41}, "structure": {"cell": {"a": 14.096, "b": 7.501, "c": 6.518, "beta": 108.08}, "sites": [["Pb", "4i", 0.2667, 0, 0.8384], ["Zr", "2a", 0, 0, 0], ["Zr", "4h", 0, 0.2609, 0.5], ["S", "4i", 0.1045, 0, 0.3988], ["S", "4i", 0.3855, 0, 0.5468], ["S", "8j", 0.108, 0.2354, 0.8976]], "relaxed_in": "r²SCAN+rVV10", "starting_structure": "a calculated one from the Alexandria database"}, "ground_state": {"method": "r²SCAN+rVV10", "program": "dft", "energy_above_hull_meV_per_atom": 35, "magnetic_order": "none"}, "notes_on_the_results": {"notes": ["The remaining notes are on the crystal's structure and ground state.", "Spin–orbit coupling narrows the gap in r²SCAN+rVV10 little, if at all. In our tests on such compounds of Pb, Bi or Po, that gap was typically 20 to 30% narrower than HSE06's, which may itself be too wide."]}, "run_times": {"this_property": ["r²SCAN+rVV10 single point with band energies, 5 runs (13 atoms, 32 k-points): from 12 s (bands at 55 k-points) to 17 s (bands at 259 k-points) on 16 vCPUs (AMD EPYC), summing to 74 s.", "r²SCAN+rVV10 single point with band energies, 2 runs (13 atoms, 32 k-points): 9 s (bands at 1 k-point) and 11 s (bands at 5 k-points) on 4 vCPUs (AMD EPYC).", "BoltzTraP2, band interpolation and Boltzmann transport (13 atoms, 6 bands, 574 irreducible k-points): 31 s on 4 vCPUs (AMD EPYC).", "Together these used 23 vCPU-minutes."]}}